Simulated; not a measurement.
{"formula": "Y4NiIr3", "space_group": "Pmmm", "property": "optical response and colour of a metal", "method": {"name": "r²SCAN", "program": "dft", "known_error": "In our tests on 21 metals, its reflectance near 633 nm missed the measured one by 4 percentage points in the median, but by 19 to 28 in copper, TiN and AuAl₂, and in an earlier test by 38 in VN."}, "notes": ["The spectrum is that of independent particles, without local fields or spin–orbit coupling. The free electrons' damping isn't calculated, but taken as 0.1 eV. The transitions between bands are smeared by 0.1 eV, and their lifetimes, which would smooth peaks and dips, are left out.", "A reflectance is a flat surface's at normal incidence, and the colour is that of its mirror reflection in daylight. They and ε are means over polarisations. The film is free-standing and has that mean ε, and the sunlight is AM1.5G. The sphere is far smaller than the wavelength, and a value for a range is a mean over photon energy. The dip is the lowest clear local minimum from 390 to 750 nm, and its place is only rough.", "The lowest plasmon is taken as the first energy at which ε₁ rises through zero with an ε₂ under 2, or under 5 if that zero is sharp. The strongest peak of energy loss can lie far higher. Over 8 eV ε₁ often grazes zero, so the plasmon can be many eV wide, and another zero could have counted. Its energy hasn't been tested against measurement."], "values": {"unscreened_plasma_energy_of_free_electrons_eV": 4.84, "least_unscreened_plasma_energy_over_polarisations_eV": 4.23, "polarisation_of_plasmon_and_onset": "along b", "lowest_plasmon_eV": 10.98, "interband_onset_eV": null, "reflectance_percent": {"450 nm": 36, "550 nm": 46, "633 nm": 60, "650 nm": 61}, "permittivity_at_633_nm": {"ε1": -6.8, "ε2": 11}, "dip_in_reflectance": {"wavelength_nm": 490, "reflectance_percent": 36}, "interband_ε2": {"0.5 eV": 90, "0.75 eV": 55, "1 eV": 35, "1.25 eV": 24, "1.5 eV": 17, "2 eV": 9.9, "3 eV": 9.1, "5 eV": 11}, "plasmonic_quality_−ε1/ε2_at_633_nm": 0.63, "colour_CIELAB": {"L*": 74, "a*": 9, "b*": 13, "C*": 16}, "sunlight_absorbed_by_an_opaque_piece_percent": 38, "daylight_through_a_10_nm_film_percent": 45, "width_of_hyperbolic_range_eV": 0.0, "absorption_of_a_small_sphere_in_water_um2_per_um3": {"400 to 700 nm": 23, "700 to 1350 nm": 5.2}, "mean_interband_ε2_from_800_to_2500_nm": 40}, "structure": {"cell": {"a": 3.349, "b": 4.859, "c": 9.715}, "sites": [["Y", "1a", 0, 0, 0], ["Y", "1c", 0, 0, 0.5], ["Y", "2r", 0, 0.5, 0.249], ["Ni", "1f", 0.5, 0.5, 0], ["Ir", "1h", 0.5, 0.5, 0.5], ["Ir", "2s", 0.5, 0, 0.2479]], "relaxed_in": "r²SCAN", "starting_structure": "a calculated one from the Alexandria database"}, "ground_state": {"method": "r²SCAN", "program": "dft", "energy_above_hull_meV_per_atom": 40, "magnetic_order": "none"}, "notes_on_the_results": {"notes": ["The free electrons' plasma energy is 4.84 eV (4.2 along a, 5.3 along b and 5.0 along c). The plasmon is given for light polarised along b, where the crystal conducts best. That polarisation's ε₁ first rises through zero at 2.45 eV, but with an ε₂ of 6.9 that is too damped to count as a plasmon. The lowest zero that is sharp, or has little loss, is the plasmon at 10.98 eV.", "Up to 8 eV, the mean ε₂ of the transitions between bands has a local peak of 13 at 4.5 eV. For light polarised along b, the ε₂ of the transitions between bands is already over 1 at 0.3 eV, the lowest energy that is looked at, so no onset is given. A clear window, in which it stays under 1 just above the plasmon, is looked for only where the plasmon lies under 5 eV.", "At 633 nm, depending on the polarisation, it reflects 60% along a, 61% along b and 58% along c, a contrast of 3 points.", "Between 0.5 and 5 eV, a small sphere of it in water absorbs with its most prominent peak at 2.28 eV, where its cross-section for each volume is 31 μm² per μm³ and ε is −2.5 + 7.3i for the polarisation that absorbs most. By 5 eV that cross-section has risen further, to 47. The sphere's plasmon needs ε₁ near −3.5 and a small ε₂.", "From 4.49 eV to 4.81 eV, ε₁ is negative for one polarisation and positive for another, and that is the widest of several such stretches. But to count as hyperbolic it has to be larger in size than ε₂ in both, and no such range is 0.05 eV wide. Within that stretch it comes nearest at 4.63 eV, where ε is −2.1 + 14i along a, 0.60 + 13i along b and 2.0 + 13i along c."]}, "run_times": {"this_property": ["r²SCAN single point with independent-particle optics (8 atoms, 420 k-points, 210-point k-mesh for the optics, 144 bands, k·p interpolation between the k-points): 2.1 min on 4 vCPUs (AMD EPYC)."]}}